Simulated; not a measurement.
{"formula": "CsK2Fe3(P2O7)2Cl", "space_group": "P-1", "property": "band gap and magnetic moments under pressure", "method": {"name": "r²SCAN+U (U = 2.5 eV on Fe), from cells of slightly less and more volume with the shape and atoms relaxed, at 0 K", "program": "dft", "known_error": "In our tests of r²SCAN on nine mostly stiff crystals without moments, the gap's dE/d ln V was on average 1.0 eV from the measured one and its dE/dP 7 meV per GPa, though a soft crystal's error per GPa can be many times that, and those tests say nothing of a magnet's slopes."}, "notes": ["The remaining notes are on the crystal's structure and ground state.", "In our tests on oxides, the gap in r²SCAN with a U missed measured ones by 0.5 eV on average, and was about as often too wide as too narrow.", "r²SCAN+U can choose the wrong magnetic order, or give one to a crystal that really has none."], "values": {"gap_slope_with_pressure_meV_per_GPa": -42.7, "gap_slope_with_log_volume_eV": 1.93, "least_direct_gap_slope_with_log_volume_eV": 1.94, "log_moment_slope_with_log_volume": 0.01, "hydrostatic_bulk_modulus_GPa": 45.1}, "structure": {"cell": {"a": 5.331, "b": 7.61, "c": 9.647, "alpha": 79.94, "beta": 76.11, "gamma": 89.6}, "sites": [["Cs", "1a", 0, 0, 0], ["K", "2i", 0.1472, 0.5907, 0.6699], ["Fe", "1e", 0.5, 0.5, 0], ["Fe", "2i", 0.1714, 0.1093, 0.588], ["P", "2i", 0.3671, 0.7107, 0.2988], ["P", "2i", 0.4152, 0.0936, 0.2513], ["O", "2i", 0.0844, 0.6986, 0.3836], ["O", "2i", 0.1713, 0.0866, 0.3763], ["O", "2i", 0.3397, 0.9089, 0.6925], ["O", "2i", 0.4067, 0.9054, 0.1931], ["O", "2i", 0.4192, 0.2315, 0.1203], ["O", "2i", 0.425, 0.5752, 0.2], ["O", "2i", 0.4513, 0.2916, 0.6017], ["Cl", "1c", 0, 0.5, 0]], "relaxed_in": "r²SCAN+U (U = 2.5 eV on Fe)", "starting_structure": "a measured one from the Crystallography Open Database"}, "ground_state": {"method": "r²SCAN+U", "program": "dft", "energy_above_hull_meV_per_atom": 0, "band_gap_eV": 3.22, "magnetic_order": "antiferromagnetic"}, "notes_on_the_results": {"notes": ["With 2% less and more volume (steps of 0.02 in ln V), and the shape and atoms relaxed, in the same magnetic order, the pressure changes by +0.95 and −0.85 GPa, which is a bulk modulus of 45.1 GPa. Each 1% of volume changes a by 0.22%, b by 0.40% and c by 0.35%, and the angles too.", "The r²SCAN+U gap changes by −37 meV when squeezed and by +40 meV when stretched, so dE/d ln V is 1.93 eV and dE/dP is −42.7 meV per GPa.", "The gap stays direct, so the least direct gap has nearly the same slope.", "The integral of the spin density's size, which is 0.48 μB per atom, changes by −0.02% when squeezed and by +0.02% when stretched, so d ln m/d ln V is 0.01."]}, "run_times": {"this_property": ["r²SCAN+U relaxation in a fixed cell, 11 runs (50 atoms, 60 k-points, spin-polarised): from 4.9 min (4 steps) to 11 min (7 steps) on 16 vCPUs (AMD EPYC), summing to 82 min.", "r²SCAN+U single point with band energies, 3 runs (50 atoms, 60 k-points, bands at 66 k-points, spin-polarised): 2.2 to 3.1 min each on 16 vCPUs (AMD EPYC), summing to 8.0 min.", "Together these used 24 vCPU-hours."]}}